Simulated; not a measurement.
{"material": "amorphous Si₈₂Al₁₈ oxide", "family": "silicate glasses and oxynitrides", "design": {"base": "Si", "second": "Al", "second_percent": 18, "third": null, "third_percent": 0, "fourth": null, "fourth_percent": 0, "nitrogen": 0}, "nominal_atomic_percent": {"Al": 6.19, "O": 65.64, "Si": 28.18}, "method": "The learned potential PET-MAD-S 1.6 cooled 6 melts of about 99 atoms (starting temperature 3800 to 4400 K) at 83 to 97 K/ps, with its pressure corrected to DFT's, to 45% of their starting temperature, and then to 300 K in a few ps. r²SCAN+rVV10 then relaxed each glass's atoms and volume at 0 K. Springs kept the hot anions from pairing. So fast a quench leaves more disorder than a real glass has, and the composition may really crystallise or unmix. VASP then calculated the cells in r²SCAN+rVV10 at one k-point, without spin. A cell counts as relaxed if no force is over 0.15 eV/Å. A learned potential proposes how the ions follow a strain or a field, and directions in which it slides are pinned. That can leave one cell's modulus a fifth too high. The moduli are Voigt's averages, an upper bound. Neighbours are counted within 1.32 times the cation's usual distance to its three nearest anions, and their means are over the cations. The mean bond length averages each kind of bond's median. The formation energy is from the elements' crystals and molecules, whose runs had their own cutoff and k-meshes, with no correction. The electrons' responses are plain r²SCAN's. The spectrum is of independent electrons on a finer mesh, with the empty bands raised by HSE06's shift. Tauc's line is fitted where α is 30,000 to 200,000 per cm, and no gap is given where it ends well below the cells' lowest transitions. The index is at 633 nm, from ε∞ in a finite field, with that spectrum's dispersion.", "check_against_measurements": {"summary": "Against measurements on dense films and bulk glasses of oxides and oxynitrides, this method's mean error, and its root-mean-square error in a change, were: density 1% low and 5% (45 cases); Young's modulus 18% low and 21% (29 cases); index 1% high and 3% (34 cases); dielectric constant κ 3% low and 37% (76 cases); Tauc gap 13% low and 23% (31 cases, and 1 with no value). Over amorphous materials of all sorts, they were 1% high and 2% for 50 bond lengths, and 1% high and 13% for 53 coordination numbers. No formation energy or thermal conductivity was compared.", "properties": {"density": {"bar": "met", "least_change_taken_as_resolved": "12%"}, "Young's modulus": {"bar": "missed, with an error in a change of 21% (23% among films), against a bar of 11% and 64% for predicting no change", "least_change_taken_as_resolved": "26%"}, "refractive index": {"bar": "missed, with an error in a change of 4.1% among films, against a bar of 3.5% and 19% for predicting no change", "least_change_taken_as_resolved": "7%"}, "dielectric constant κ": {"bar": "missed, with an error in a change of 37% (45% among films), against a bar of 15% and 90% for predicting no change", "least_change_taken_as_resolved": "57%"}, "Tauc gap": {"bar": "missed, with an error in a change of 23%, against a bar of 9% and 39% for predicting no change", "least_change_taken_as_resolved": "26%"}, "mean bond length": {"bar": "missed, with an error in a change of 2.7% among films, against a bar of 2% and 22% for predicting no change", "least_change_taken_as_resolved": "4%"}, "mean coordination number": {"bar": "missed, with an error in a change of 13% (15% among films), against a bar of 10% and 69% for predicting no change", "least_change_taken_as_resolved": "17%"}}}, "density_g_per_cm3": {"mean": 2.277, "standard_error": 0.026, "cells": 6}, "youngs_modulus_gpa": {"mean": 71.434, "standard_error": 2.112, "cells": 6}, "refractive_index": {"mean": 1.476, "standard_error": 0.005, "cells": 4}, "static_dielectric_constant": {"mean": 4.142, "standard_error": 0.093, "cells": 4}, "tauc_gap_ev": {"mean": 7.107, "standard_error": 0.075, "cells": 4}, "mean_coordination": {"mean": 4.015, "standard_error": 0.022, "cells": 6}, "mean_bond_length_angstrom": {"mean": 1.639, "standard_error": 0.002, "cells": 6}, "formation_energy_ev_per_atom": {"mean": -2.992, "standard_error": 0.007, "cells": 6}, "reuss_lower_bound_on_youngs_modulus_gpa": 62.673, "neighbours": {"Al": {"O": {"number": 4.083, "median_distance_angstrom": 1.739}}, "O": {"Al": {"number": 0.377, "median_distance_angstrom": 1.739}, "Si": {"number": 1.723, "median_distance_angstrom": 1.618}}, "Si": {"O": {"number": 4.0, "median_distance_angstrom": 1.618}}}, "spectrum": {"note": "Near and below the gap it includes the defect states that so fast a quench leaves.", "photon_energy_ev": [6.1, 6.6, 7.1, 7.6, 8.1, 8.6, 9.1, 9.6, 10.1], "epsilon_2": [0.003, 0.009, 0.034, 0.068, 0.147, 0.281, 0.459, 0.665, 0.934]}, "notes_on_the_results": {"remarks": ["HSE06's highest filled and lowest empty levels at Γ, which may be a defect's, lie 6.14, 5.62, 5.90, 6.24 eV apart in the cells. It puts the six levels on each side of the gap 1.13 eV further apart, on average, than r²SCAN does.", "Tauc's line is fitted to the cells' mean r²SCAN spectrum of independent electrons, raised by that much, where α is 30,000 to 200,000 cm⁻¹. α first reaches 10,000 cm⁻¹ at 7.25 eV and 100,000 cm⁻¹ at 8.95 eV.", "The cells' own indices are 1.479, 1.463, 1.485, 1.479, and those cells' mean density is 2.250 g/cm³."]}, "run_times": ["melt and quench on the learned potential PET-MAD-S 1.6 (99 atoms): 7,463 s on 4 vCPUs (AMD EPYC).", "r²SCAN+rVV10 relaxation in VASP, 6 runs (99 atoms): 255 to 604 s each on 16 vCPUs (AMD EPYC, Intel Xeon).", "r²SCAN response to a field in VASP, 4 runs (99 atoms): 902 to 1,587 s each on 16 vCPUs (AMD EPYC).", "r²SCAN+rVV10 force constants in VASP, 4 runs (99 atoms): 397 to 621 s each on 16 vCPUs (AMD EPYC).", "r²SCAN+rVV10 elastic constants in VASP, 6 runs (99 atoms): 666 to 1,236 s each on 16 vCPUs (AMD EPYC).", "HSE06 levels in VASP, 4 runs (99 atoms): 108 to 147 s each on 16 vCPUs (AMD EPYC).", "r²SCAN optical spectrum in VASP, 4 runs (99 atoms): 377 to 666 s each on 16 vCPUs (AMD EPYC, Intel Xeon).", "melt and quench on the learned potential PET-MAD-S 1.6 (with VASP's single points, to correct its pressure), 5 runs (99 atoms): 5,056 to 5,465 s each on 4 vCPUs (AMD EPYC).", "r²SCAN response to a field in VASP (again, by damped steps, as the Born charges had missed their sum rule), 2 runs (99 atoms): 1,373 to 1,541 s each on 16 vCPUs (AMD EPYC)."]}